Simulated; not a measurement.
{"formula": "FrV2Cl8", "space_group": "C2/m", "property": "orbital make-up of the electronic states", "method": {"name": "r²SCAN+U+rVV10 (U = 1 eV on V), with Löwdin's projections of the states", "program": "our DFT code", "known_error": "In our tests on eleven compounds of Cr to Ni, VASP's U, which acts on other orbitals than our DFT code's, gave the d states 1 to 9 points more of the valence edge, in one made the lowest empty state another band's, and moved the d states' centre up by up to 0.4 eV and the anion's p down by up to 0.6 in the five where those were compared, while another choice of orbitals often changes a share by 10 to 60% of itself."}, "notes": ["Our DFT code projects the states on free atoms' orbitals, made orthogonal by Löwdin's method, and our own script averages over energy, so counts and shares are approximate.", "A shell's centre is the mean energy of the middle 80% of its filled states, over all its element's atoms, and its marks are the means around their 10% and 90% points. Its count includes its share of the bonds, so a formally empty shell has one too.", "Energies are from the Fermi level, and states are counted down to −17 eV. A shell may have gaps between its marks, so its centre is a mean and needn't be a level. Weight in a distant band can pull a mark far out, and the centre too.", "The U lowers the filled states of the shell that it acts on and raises the empty ones, so these figures depend on its size.", "Densities of states are of both spins, and are converged to about 5%, except beside narrow peaks and in dips. Those at the Fermi level are averaged over about 0.1 eV, so beside a steep edge they take in its tail.", "The empty d shell of Fr isn't projected on, though those of Ca, Sr and Ba are. So the other atoms' figures take in part of that weight, and can read up to about a fifth higher than they would beside one of those three.", "The rest of the states lies in shells that aren't named, such as most elements' outer s, or in no orbital, as between the atoms. Most metals' empty p shells aren't projected on, so their neighbours' counts and shares take in part of that weight.", "The values leave out spin–orbit coupling.", "The remaining notes are on the crystal's structure and ground state.", "Nearly all the compounds of Fr from which the hull is built are copies of like elements' compounds, so a missing competing phase is likelier than usual.", "r²SCAN+U+rVV10 can choose the wrong magnetic order, or give one to a crystal that really has none."], "caution": "The crystal's structure or ground state is in some doubt; see the notes after the results.", "structure": {"cell": {"a": 12.101, "b": 6.898, "c": 9.295, "beta": 116.06}, "sites": [["Fr", "2a", 0, 0, 0], ["V", "4i", 0.2289, 0, 0.6891], ["Cl", "4i", 0.1511, 0, 0.4278], ["Cl", "4i", 0.4292, 0, 0.7897], ["Cl", "8j", 0.1729, 0.2523, 0.7819]], "relaxed_in": "r²SCAN+U+rVV10 (U = 1 eV on V)", "starting_structure": "a guess, made by putting other elements into another crystal's structure, with its cell estimated from like compounds, by learned potentials and a fit to DFT's volumes"}, "values": {"filled_shells": {"V 3d": {"electrons_per_atom": 3.4, "centre_eV": -2.9, "lower_mark_eV": null, "upper_mark_eV": -0.2}, "Cl 3p": {"electrons_per_atom": 5.4, "centre_eV": -3.16, "lower_mark_eV": -4.3, "upper_mark_eV": -2.1}}, "states_at_the_fermi_level_per_eV_per_atom": 0.64, "mean_states_per_eV_per_atom_in_ranges_from_the_fermi_level": {"−1.5 to 0 eV": 0.18, "−0.3 to 0 eV": 0.36, "0 to 0.3 eV": 0.3, "0 to 1.5 eV": 0.061}, "shares_at_the_fermi_level_percent": {"V 3d": 64, "Cl 3p": 34, "the rest": 1}, "states_at_the_fermi_level_per_eV_per_atom_of_its_element": {"V 3d": 2.28, "Cl 3p": 0.3}}, "ground_state": {"method": "r²SCAN+U+rVV10", "program": "our DFT code", "energy_above_hull_meV_per_atom": 87, "magnetic_order": "ferromagnetic"}, "notes_on_the_results": {"notes": ["Part of V 3d lies far down, among the s bands, which pull its lower mark down to −5.9 eV, so that isn't given as a value.", "Within 1.5 eV of the Fermi level the density of states, per eV and atom and averaged over about 0.1 eV, is highest (0.64) at the Fermi level. It stays above half of that from −0.18 to +0.13 eV. Unaveraged, it is under 0.002, as in a gap or a very light band, from about +0.17 to +1.62 eV.", "The remaining notes are on the crystal's structure and ground state.", "The crystal's relaxation moved far from the starting structure.", "The electrons with a U may settle in several states, and this is the lowest that a search found in this cell.", "The ground state's Fermi level lies about 0.1 eV below a gap of about 1.5 eV, with 1 hole between them for every 11 atoms.", "The crystal comes out as a metal with its U, which suits insulators: a U favours moments, and an order of charges or orbitals that would open a gap can be missed."]}, "run_times": {"this_property": ["Our DFT code, r²SCAN+U+rVV10 single point with density of states (11 atoms, 6×6×6 k-mesh, 11×11×11 k-mesh for the density of states, spin-polarised): 4.8 min on 16 vCPUs (Intel Xeon)."]}}